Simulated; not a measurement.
{"step": "SiH4* → SiH3* + H*", "covered_by": "Ti*, 24 in the cell, or 17.6 a nm²", "face": "C54-TiSi₂(111)", "about": "Part of a network of reactions for the thermal atomic layer deposition of TiSi2 on itself. The slab was cut from the crystal at rev-vdW-DF2's lattice (a = 4.805, b = 8.267, c = 8.541 Å), and is 6.9 Å thick, with its lowest 42% of atoms held and Si outermost. In rev-vdW-DF2 it had the lowest surface energy of 26 endings of 9 low-index faces that aren't polar, each in its smallest cell, at chemical potentials midway between those of the film's equilibria with its two neighbouring solids. In rev-vdW-DF2's tests of this slab with Cl, CO and an adatom, a finer k-mesh than the energies' moved an energy of adsorption by up to 0.01 eV (1.1%), a wider cell (where the site was the same) by 0.006 eV (0.5%), and more held layers by 0.04 eV (3.5%), where the percentages are of those energies' mean size. The film is taken to be this form of the crystal, though it may grow in another, or be amorphous.", "method": "Plane-wave PAW DFT in our DFT code. rev-vdW-DF2 made the structures and vibrations, from starts that learned potentials proposed, and r²SCAN+rVV10, optB88-vdW and RPBE are single points on those structures. optB88-vdW is close kin to rev-vdW-DF2, so their agreement shows little. RPBE has no dispersion, so it binds large fragments too weakly, to the slab and to each other. A star marks what is adsorbed. Energies are electronic, with no zero-point energy unless they say so. PET-MAD ran with D3 dispersion. The slab is Ti24Si48, with its lowest 30 atoms held, in a cell of 1.36 nm² by 27.5 Å, with a dipole correction. Its k-mesh is 2×2 shifted for structures and 3×3 for energies, which are extrapolated from a Gaussian smearing of 0.2 eV. Each energy had a search for lower electronic states. rev-vdW-DF2's also tested for a magnet, and the other methods have spin only where it found one. In a bond or a structure the slab's atoms are marked (s) and the layer's (l), and z is from the slab's highest atom under the layer alone. Atoms count as bonded within 1.22 times the sum of their covalent radii plus 0.1 Å, and hollows of different stacking aren't told apart. Wavenumbers are with the slab held still, so by the reduced mass the stretch of a bond to one of its atoms is too low, by up to about half where that atom is much the lighter. The layer is held still too, so the stretch of a heavy atom's bond to one of its light atoms can be several times too low. The layer serves as the surface. Its atoms stay near their places in the lowest arrangement found in which all touch the slab, and none of the slab's moves by over about 1.8 Å. Each energy is taken against that layer alone. Whatever the equation names is added to the whole layer. Whether such a layer would form, or last at a process's temperature, isn't tested here. Each reactant and product is at its lowest found, in a cell of its own with the whole layer.", "the_layer_alone_in_rev-vdW-DF2": {"copies_by_their_bonds": {"Ti to 2 Si": 6, "Ti to 1 Si": 6, "Ti to 4 Si and 2 Ti": 6, "Ti to 3 Si and 1 Ti": 6}, "contacts_of_bonding_length_between_copies": {"Ti–Ti": 78}, "it_rebuilds_the_face": "It moves atoms of the slab by up to about 0.9 Å."}, "search": "The learned potential PET-MAD began 18 scans and 40 guesses with the bonds half made, and refined the lowest. DFT tried 4 of its lowest paths, and a lower one may exist. Moves between sites are taken to be faster than the step.", "known_errors": ["Against 15 barriers of small molecules on Ru, Rh, Ir and NiAl, derived from measurements (three are those of functionals that match molecular beams, one of them RPBE), the mean absolute error was 0.41 eV (46% of the mean size) in rev-vdW-DF2, 0.50 (55%) in r²SCAN+rVV10, 0.35 (39%) in optB88-vdW and 0.16 (18%) in RPBE. On average rev-vdW-DF2 put the 7 from the gas 0.56 eV (77%) too low, the 5 splittings on the surface 0.29 eV (31%) too low and the 3 recombinations 0.28 eV (22%) too high. In rev-vdW-DF2, 29 differences between them of over 0.2 eV (0.87 on average) were 58% off, and 86% had the right sign. So rev-vdW-DF2 missed our pass mark (0.2 eV and 25%, with differences under 50% off and 85% right in sign). RPBE met it. Trends between faces are barely tested. No measured case had a halogen, a precursor or a large ligand, or was on Mo or a silicide.", "That check is of clean faces. Among spectators only two values were checked, water's binding among O on Ru and CO's barrier to burning among O on Rh (with 0.44 of a layer, against the measured 0.5), and the mean absolute error was 0.18 eV (20% of the mean size) in rev-vdW-DF2, 0.33 (37%) in r²SCAN+rVV10, 0.18 (21%) in optB88-vdW and 0.27 (30%) in RPBE. These are too few for a pass.", "A lower arrangement may exist. A fragment that is no step's reactant has seldom had such a start.", "Of 161 random states and tops on covered faces, a search twice as long from another seed found one lower by over 0.1 eV for 29 (18%), by 1.12 eV at most, and only a higher one for 25. It found one for 1 of the 2 that had none.", "In 14 random cases with no spin in the narrower cells, VASP's r²SCAN+rVV10 gave the saddles' heights over their two ends within 0.008 eV of this program's on average (1.0% of their mean size), and 0.04 eV at worst."], "outcome": "The top is a saddle that was converged on DFT's forces, with a negative curvature along its mode. DFT relaxations from its two sides gave the structures before and after it. Those could stop at 0.05 eV/Å, so either may be a shelf and no true minimum. The saddle's mode hardly changes the reacting Si–H distance, so it's mainly another motion, such as a turn, a slide or an approach to the slab.", "top_above_the_reactants_eV": {"covered": {"rev-vdW-DF2": 0.02, "r²SCAN+rVV10": 0.02, "optB88-vdW": 0.02, "RPBE": 0.06, "range": "0.04 eV, of values near zero (0.00 eV without RPBE)"}}, "top_above_the_free_molecule_eV": {"covered": {"rev-vdW-DF2": -0.46, "r²SCAN+rVV10": -0.46, "optB88-vdW": -0.46, "RPBE": 0.01, "range": "0.47 eV, 135% of their mean size (0.00 eV without RPBE)", "signs": "too near zero to tell"}, "clean": {"r²SCAN+rVV10": -0.36, "optB88-vdW": -0.3, "RPBE": 0.18}}, "top_above_the_products_eV": {"covered": {"rev-vdW-DF2": 2.55, "r²SCAN+rVV10": 2.7, "optB88-vdW": 2.45, "RPBE": 2.29, "range": "0.41 eV, 16% of their mean size (0.25 eV without RPBE)"}, "clean": {"r²SCAN+rVV10": 0.37, "optB88-vdW": 0.3, "RPBE": 0.28}}, "reaction_energy_eV": {"covered": {"rev-vdW-DF2": -2.53, "r²SCAN+rVV10": -2.68, "optB88-vdW": -2.43, "RPBE": -2.22, "range": "0.46 eV, 19% of their mean size (0.25 eV without RPBE)", "signs": "agree"}}, "rise_of_the_top_from_the_clean_face_eV": {"r²SCAN+rVV10": -0.1, "optB88-vdW": -0.17, "RPBE": -0.17, "signs": "agree"}, "rates": {"about": "By transition-state theory, at kT/h over the highest in free energy of the top and the two sides, with no tunnelling, diffusion or count of equivalent paths. Where two fragments meet, a constant is per site, and is to be multiplied by both coverages. The adsorbate's atoms vibrate harmonically on a rigid slab, with imaginary modes and those under 50 cm⁻¹ raised to that, which understates the entropy of what is loosely bound. They leave out the layer's own vibrations and the entropy of its arrangements.", "°C": [200, 300, 400], "forward": {"rev-vdW-DF2_zero_point_change_to_the_top_eV": -0.02, "rev-vdW-DF2_prefactor_over_the_top_at_300_°C_per_s": "1.1e+12", "log10_rate_constant_per_s": {"rev-vdW-DF2": [12.1, 12.1, 12.1], "r²SCAN+rVV10": [12.0, 12.0, 12.0], "optB88-vdW": [12.0, 12.0, 12.0], "RPBE": [11.6, 11.7, 11.7], "range": [0.5, 0.4, 0.4], "range_without_RPBE": [0.1, 0.1, 0.1]}}, "backward": {"rev-vdW-DF2_zero_point_change_to_the_top_eV": 0.04, "rev-vdW-DF2_prefactor_over_the_top_at_300_°C_per_s": "8.9e+13", "log10_rate_constant_per_s": {"rev-vdW-DF2": [-13.7, -8.8, -5.4], "r²SCAN+rVV10": [-15.4, -10.2, -6.5], "optB88-vdW": [-12.7, -8.0, -4.7], "RPBE": [-11.0, -6.5, -3.4], "range": [4.4, 3.7, 3.1], "range_without_RPBE": [2.7, 2.2, 1.8]}}, "from_the_gas": {"about": "Of an ideal gas that is trapped at every collision, and then either leaves or takes this step, on 15 sites a nm².", "collisions_per_site_and_s_at_10_Pa": [14000.0, 13000.0, 12000.0], "log10_chance_per_collision": {"rev-vdW-DF2": [0.0, 0.0, 0.0], "r²SCAN+rVV10": [0.0, 0.0, 0.0], "optB88-vdW": [0.0, 0.0, 0.0], "RPBE": [-2.7, -2.6, -2.5], "range": [2.7, 2.6, 2.5], "range_without_RPBE": [0.0, 0.0, 0.0]}}}, "in_rev-vdW-DF2": {"apart": {"SiH4*": "Si to 1 Ti; H to 1 Ti", "H*": "H to 3 Ti", "SiH3*": "Si to 4 Ti; H to 1 Ti (×2)"}, "along_the_path": {"before": {"eV_against_the_top_on_the_structures_mesh": -0.03, "parting_Si1–H3_Å": 1.49, "bonded": "Si to 1 Ti; H to 1 Ti"}, "top": {"eV_against_the_top_on_the_structures_mesh": 0.0, "parting_Si1–H3_Å": 1.49, "bonded": "Si to 1 Ti; H to 1 Ti"}, "after": {"eV_against_the_top_on_the_structures_mesh": -2.33, "parting_Si1–H3_Å": 3.52, "bonded": "Si to 4 Ti; H to 3 Ti; H to 1 Ti (×2)"}}, "at_the_top": {"bonds_to_the_slab_Å": {"Si1–Ti(l)": [2.76], "H4–Ti(l)": [2.13]}, "own_bonds_Å": {"Si1–H2": 1.53, "Si1–H3": 1.49, "Si1–H4": 1.55, "Si1–H5": 1.49}, "bader_charge_e": -0.26, "bader_charges_e": {"Si1": 2.5, "H2": -0.7, "H3": -0.66, "H4": -0.74, "H5": -0.65}, "work_function_eV": {"the_layer_alone": 3.52, "with_it": 3.39}, "moment_of_the_cell_μB": {"the_layer_alone": 4.54, "with_it": 1.13}, "wavenumbers_cm-1": "27i 43 140 164 303 439 633 764 876 887 1012 1690 1917 2142 2176", "sum_of_the_atoms_moments_without_their_signs_μB": {"about": "Some moments are opposed, so a change in the cell's moment may be one of their order.", "the_layer_alone": 5.0, "with_it": 4.8}, "structure_Å": "Si1 0.00 0.00 4.87; H2 -1.43 0.44 4.53; H3 0.79 1.16 5.36; H4 0.50 -0.56 3.51; H5 -0.04 -1.08 5.89; Ti(l) -1.28 -0.12 2.42"}}, "notes": ["The clean face's top is no saddle.", "The two faces' tops are bound in unlike ways, so their difference includes a change of path."], "doubts": ["Some of these results are doubtful; see the notes after them."], "notes_on_the_results": {"doubts": ["SiH4* has a moment in r²SCAN+rVV10 that differs from rev-vdW-DF2's by over 2 μB, so that energy may include the slab's own magnetism.", "In rev-vdW-DF2 2 of 4 starts of SiH4* didn't stay as they were. The lowest of those became SiH3* + H*, 2.38 eV below the given state, which may be short-lived.", "On PET-MAD 30 of 32 starts of SiH4* broke up, so it may split as it lands. Its state is only the lowest that stayed whole.", "H* had the program's warning on its electronic state: changed order.", "SiH3* had the program's warning on its electronic state: changed order.", "In rev-vdW-DF2 2 of 4 starts of SiH3* didn't stay as they were. The lowest of those became 3 H* + Si*, 2.65 eV below the given state, which may be short-lived.", "The top had the program's warning on its electronic state: changed order."]}, "run_times": ["a search for a fragment's layers with the learned potential PET-MAD (104 atoms): 3,936 s on 16 vCPUs (AMD EPYC).", "anneals by molecular dynamics, and relaxations with a learned potential, and not DFT (96 atoms): 111 s on one shared H100.", "relaxations with a learned potential, and not DFT (96 atoms): 1 s on one shared H100.", "rev-vdW-DF2 relaxation of a slab in our DFT code, 4 runs (96 atoms): 233 to 412 s each on 16 vCPUs (AMD EPYC).", "rev-vdW-DF2 single point on a slab in our DFT code, with a search for lower electronic states, 3 runs (96 atoms): 186 to 1,286 s each on 16 vCPUs (AMD EPYC).", "a search for a fragment's poses with the learned potential PET-MAD (101 atoms): 645 s on 16 vCPUs (Intel Xeon).", "a search for a step's saddles with the learned potential PET-MAD (101 atoms): 2,212 s on 16 vCPUs (AMD EPYC).", "rev-vdW-DF2 search for a saddle and its ends in our DFT code, with the learned potential PET-MAD choosing the steps (101 atoms): 11,805 s on 16 vCPUs (Intel Xeon).", "r²SCAN+rVV10 single point on a slab in our DFT code, with a search for lower electronic states (96 atoms): 538 s on 16 vCPUs (AMD EPYC).", "optB88-vdW single point on a slab in our DFT code, with a search for lower electronic states (96 atoms): 367 s on 16 vCPUs (AMD EPYC).", "RPBE single point on a slab in our DFT code, with a search for lower electronic states (96 atoms): 251 s on 16 vCPUs (AMD EPYC).", "rev-vdW-DF2 single point on a slab in our DFT code, with a search for lower electronic states (101 atoms): 2,965 s on 32 vCPUs (Intel Xeon).", "r²SCAN+rVV10 single point on a slab in our DFT code, with a search for lower electronic states (101 atoms): 643 s on 32 vCPUs (AMD EPYC).", "optB88-vdW single point on a slab in our DFT code, with a search for lower electronic states (101 atoms): 229 s on 32 vCPUs (AMD EPYC).", "RPBE single point on a slab in our DFT code, with a search for lower electronic states (101 atoms): 363 s on 32 vCPUs (Intel Xeon).", "rev-vdW-DF2 force constants of an adsorbate by finite differences in our DFT code (101 atoms): 1,634 s on 16 vCPUs (Intel Xeon)."]}